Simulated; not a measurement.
{"formula": "CaMg4S5", "space_group": "C2/m", "property": "electronic permittivity and Born charges", "method": {"name": "HSE06 perturbation theory, with the ions held, on the structure from r²SCAN", "program": "dft", "known_error": "In our tests of HSE06 on 19 crystals without moments, the electronic permittivity was typically 2% from the measured one, and at worst 35% too low."}, "notes": ["The indices and the reflectance, at normal incidence, hold well below the gap and above the vibrations, and the polarisability is by Clausius and Mossotti's relation. A single permittivity is a mean over directions, and the single index and the reflectance follow from the mean electronic permittivity. The principal indices are listed lowest first, and the birefringence is their spread.", "Tensors have x along a and y in the plane of a and b, and a Born tensor is that of the atom at its site's listed position, with a row for each direction of the field. An element's sites are numbered in the structure's order.", "The structure's stability wasn't tested in HSE06.", "The remaining notes are on the crystal's structure and ground state.", "The gap in r²SCAN is typically 20 to 30% too narrow, by our tests."], "caution": "Some of these results are doubtful; see the notes after them.", "structure": {"cell": {"a": 12.441, "b": 3.749, "c": 9.207, "beta": 119.47}, "sites": [["Ca", "2a", 0, 0, 0], ["Mg", "4i", 0.1991, 0, 0.7941], ["Mg", "4i", 0.4014, 0, 0.5979], ["S", "2c", 0, 0, 0.5], ["S", "4i", 0.2058, 0, 0.3109], ["S", "4i", 0.3936, 0, 0.1095]], "relaxed_in": "r²SCAN", "starting_structure": "a calculated one from the Alexandria database"}, "values": {"electronic_permittivity": 4.9, "refractive_index": 2.21, "principal_refractive_indices": [2.211, 2.213, 2.216], "birefringence": 0.005, "reflectance_below_the_gap": 0.143, "electronic_polarisability_Å3_per_formula_unit": 25.2, "electronic_permittivity_tensor": [[4.9, 0, 0], [0, 4.89, 0], [0, 0, 4.91]], "born_charges_e": [{"site": "Ca", "mean": 2.31, "tensor": [[2.37, 0, -0.03], [0, 2.23, 0], [-0.05, 0, 2.35]]}, {"site": "Mg1", "mean": 2.34, "tensor": [[2.28, 0, -0.01], [0, 2.37, 0], [-0.01, 0, 2.38]]}, {"site": "Mg2", "mean": 2.36, "tensor": [[2.39, 0, 0.02], [0, 2.37, 0], [0.02, 0, 2.3]]}, {"site": "S1", "mean": -2.36, "tensor": [[-2.36, 0, -0.01], [0, -2.39, 0], [-0.01, 0, -2.34]]}, {"site": "S2", "mean": -2.35, "tensor": [[-2.37, 0, 0.01], [0, -2.39, 0], [0, 0, -2.3]]}, {"site": "S3", "mean": -2.33, "tensor": [[-2.32, 0, 0], [0, -2.27, 0], [0.01, 0, -2.39]]}]}, "ground_state": {"method": "r²SCAN", "program": "dft", "energy_above_hull_meV_per_atom": 24, "magnetic_order": "none"}, "notes_on_the_results": {"notes": ["Those differ slightly, which adds to the error of any difference between the runs, and can by itself fail a check.", "The field's first k-mesh was too coarse, so HSE06's response is from a finer one."]}, "run_times": {"this_property": ["HSE06 single point (10 atoms, 24 k-points): 7 s on 16 vCPUs (AMD EPYC).", "HSE06 DFPT permittivity and Born charges with their ground state (10 atoms, 24 k-points): 7.7 min on 16 vCPUs (AMD EPYC).", "HSE06 DFPT permittivity and Born charges with their ground state (10 atoms, 54 k-points, further k-points of its own for the field's response): 65 s on 16 vCPUs (AMD EPYC).", "Together these used 2.4 vCPU-hours."]}}